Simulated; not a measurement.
{"series": "A molecule parts over two of the surface's atoms (the etchant: HBr; the proton's relay: none; the earlier steps: 1 × HBr on one anion; the atoms to which its halves are drawn: a cation and PH)", "what_changes": "the surface and its site", "about": "These values are gathered from the members' own records, and the series may have further members that aren't given here. A pair of members is compared in the methods that have both. The methods disagree on it if two put it in opposite orders, each by more than any stated margin, and it's otherwise too close to tell if one is within that margin. Signs are counted likewise. A percentage is null where the mean size is within the margin. Agreement between methods doesn't show that they're right.", "quantities": [{"quantity": "the reaction energy, in eV", "methods_and_checks": ["Plane-wave PAW DFT on slabs in the DFT code, with no zero-point terms. A learned potential proposed the structures, r²SCAN+rVV10 converged them, and any other method is a single point on those. This sort of step hasn't been checked against measurements. Where 17 saddles from the same search were set against experiments, mostly for small molecules on silicon and metals, r²SCAN+rVV10's energy from the gas was off by 0.38 eV on average (70% of their mean size), and too low in 16. RPBE has no dispersion term, so can put a state that dispersion binds, as it does a large adsorbed molecule, far too high. The methods' agreement is therefore also counted without it."], "members": [{"member": "bare GaP(110); Ga and PH", "note": "Its own record lists a doubt. It ends as Br (on 1 Ga) + *PH–H.", "r²SCAN+rVV10": -0.7, "HSE06-D3(BJ)": -0.75, "rev-vdW-DF2": -0.59, "RPBE": -0.1, "ωB97M-V": -0.74}, {"member": "bare InP(110); In and PH", "note": "Its own record lists a doubt. It ends as Br (on 1 In) + *PH–H. It's to the lowest product found. The first search's product gives -0.79 eV in r²SCAN+rVV10. The lowest product also has In40–P55 and In49–P55 parted, which its energy includes. The lowest product found is Br (on 3 In) + *PH–H. ", "r²SCAN+rVV10": -1.11, "HSE06-D3(BJ)": -1.07, "rev-vdW-DF2": -1.03, "RPBE": -0.64, "ωB97M-V": -1.16}], "agreement": {"margin": 0.03, "all methods but RPBE": {"on_each_member's_sign": {"agree": 2, "disagree": 0}, "on_each_pair's_order": {"agree": 1, "disagree": 0}}, "all methods": {"on_each_member's_sign": {"agree": 2, "disagree": 0}, "on_each_pair's_order": {"agree": 1, "disagree": 0}}, "HSE06-D3(BJ) against r²SCAN+rVV10": {"on_each_member's_sign": {"agree": 2, "disagree": 0}, "on_each_pair's_order": {"agree": 1, "disagree": 0}, "mean_difference": -0.005, "mean_absolute_difference_as_percent_of_the_mean_size": 5.0, "mean_absolute_difference_in_changes_between_members_as_percent_of_their_mean_size": 22.0}, "rev-vdW-DF2 against r²SCAN+rVV10": {"on_each_member's_sign": {"agree": 2, "disagree": 0}, "on_each_pair's_order": {"agree": 1, "disagree": 0}, "mean_difference": 0.095, "mean_absolute_difference_as_percent_of_the_mean_size": 10.5, "mean_absolute_difference_in_changes_between_members_as_percent_of_their_mean_size": 7.3}, "ωB97M-V against r²SCAN+rVV10": {"on_each_member's_sign": {"agree": 2, "disagree": 0}, "on_each_pair's_order": {"agree": 1, "disagree": 0}, "mean_difference": -0.045, "mean_absolute_difference_as_percent_of_the_mean_size": 5.0, "mean_absolute_difference_in_changes_between_members_as_percent_of_their_mean_size": 2.4}, "RPBE against r²SCAN+rVV10": {"on_each_member's_sign": {"agree": 2, "disagree": 0}, "on_each_pair's_order": {"agree": 1, "disagree": 0}, "mean_difference": 0.535, "mean_absolute_difference_as_percent_of_the_mean_size": 59.1, "mean_absolute_difference_in_changes_between_members_as_percent_of_their_mean_size": 31.7}}}]}